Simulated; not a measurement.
{"formula": "Ag2CuAsO4", "space_group": "P1", "property": "surface energy and band edges", "of": {"face": "(1 1 2)", "terminations": ["half a plane of O, with O at 0.16 Å, O at 0.30 Å and O at 0.56 Å beneath it as cut", "half a plane of O, with Ag2As at 1.74 Å beneath it as cut"]}, "method": {"name": "r²SCAN on a slab, with HSE06 for the band edges that are marked so", "program": "dft", "known_error": "In our tests on ten faces, ionisation energies were on average 0.4 eV off in HSE06 and 0.8 in r²SCAN, and up to 1.1 and 1.7 too low (MgO), and seven faces' affinities 0.3 and 0.4 eV off on average, and up to 0.9 and 1.2; the surface energy is untested."}, "notes": ["The band edges given are the crystal's own.", "Broken As–O bonds may be left dangling, and a face that rebonds can have a far lower energy and other band edges.", "The surface stress is rough: in our test on one face of a metal, it went from 0.8 to 1.9 N/m with the mesh and the thickness.", "The cut leaves half of one plane on each side, and a face that ends in a whole plane can have very different values.", "The slab's two sides differ, so its energy and stress are their means, and any pair of numbers is in the order of the terminations.", "The slab is bare and stoichiometric. A learned potential (PET-OMat) chose its cut and starting positions, from which r²SCAN relaxed it, with its middle held. A reconstruction may have been missed.", "The remaining notes are on the crystal's structure and ground state.", "r²SCAN binds monovalent Cu in oxides too weakly against divalent Cu and the metal, by about 0.1 eV for each Cu atom in our test against measurement. So it makes Cu₂O unstable against CuO and Cu, though the real one is stable.", "r²SCAN puts Cu's and Ag's filled d levels too high, so such a compound's gap is typically 0.8 to 1.5 eV too narrow, and can close."], "caution": "Some of these results are doubtful; see the notes after them.", "structure": {"cell": {"a": 4.998, "b": 5.058, "c": 5.294, "alpha": 63.7, "beta": 64.95, "gamma": 85.22}, "sites": [["Ag", "1a", 0, 0, 0], ["Ag", "1a", 0.1661, 0.7502, 0.5344], ["Cu", "1a", 0.3814, 0.6061, 0.9755], ["As", "1a", 0.7407, 0.3126, 0.4837], ["O", "1a", 0.0924, 0.2628, 0.2618], ["O", "1a", 0.5272, 0.9908, 0.6308], ["O", "1a", 0.6147, 0.5976, 0.2576], ["O", "1a", 0.753, 0.3794, 0.7667]], "relaxed_in": "r²SCAN", "starting_structure": "a calculated one from the Alexandria database", "slab": {"atoms": 96, "thickness_A": 15.7, "surface_cell": {"a": 6.06, "b": 13.62, "gamma": 90.1}}}, "values": {"mean_surface_energy_J_per_m2": 0.54, "ionisation_energy_eV": [5.77, 5.26], "electron_affinity_eV": [5.45, 4.94], "ionisation_energy_hse06_eV": [6.24, 5.98], "electron_affinity_hse06_eV": [5.15, 4.88], "work_function_eV": [5.74, 5.23], "mean_tensile_surface_stress_averaged_over_directions_N_per_m": 0.8, "outer_atoms_move_out_from_slab_middle_A": [{"O": -0.08}, {"O": -0.41}]}, "ground_state": {"method": "r²SCAN", "program": "dft", "energy_above_hull_meV_per_atom": 71, "magnetic_order": "none"}, "notes_on_the_results": {"notes": ["Relaxing moves Ag atoms by up to 1.8 Å, so the values are of a face that has rearranged, and may no longer end as it was cut.", "The slab has next to no gap, because its faces have states of their own or charge passes between them. Moments or a larger reconstruction could open a gap and lower the energy.", "HSE06 was run on a mesh that is coarse for a slab with no gap, so its band edges are less sure.", "The cut breaks 7.3 Ag–O (2.35 to 2.59 Å), 3.6 Cu–O (2.24 Å) and 1.2 As–O (1.70 Å) bonds per nm², besides 4.9 Ag–Ag (2.99 to 3.04 Å) and 2.4 Ag–Cu (2.76 Å) contacts, for the two new faces together.", "Another cut of this face, which the learned potential puts about as low or lower, wasn't calculated to the end or failed a check."]}, "run_times": {"this_property": ["The learned potential PET-OMat, first guess at the structure, which DFT may not use (8 atoms): 10 s on 4 vCPUs (Intel Xeon).", "The learned potential PET-OMat, screening and relaxations of candidate slabs, 3 runs (at most 128 atoms): from 89 s (1 face) to 8.6 min (12 faces) on 16 vCPUs (Intel Xeon), summing to 12 min.", "r²SCAN single point, 3 runs: from 60 s (16 atoms, 195 k-points) to 3.1 min (48 atoms, 25 k-points, cell with vacuum) on 4 vCPUs, summing to 7.0 min.", "r²SCAN single point (48 atoms, 72 k-points, cell with vacuum): 7 s on one H100 GPU.", "r²SCAN single point, 23 runs: from 16 s (16 atoms, 192 k-points) to 6.0 min (48 atoms, 70 k-points, cell with vacuum) on 16 vCPUs, summing to 65 min.", "r²SCAN single point, 3 runs: from 27 s (8 atoms, 325 k-points) to 2.9 min (16 atoms, 900 k-points) on 4 vCPUs (Intel Xeon), summing to 3.9 min.", "r²SCAN single point (64 atoms, 36 k-points, cell with vacuum): 8 s on one H100 GPU.", "r²SCAN single point (48 atoms, 20 k-points, cell with vacuum): 44 s on 16 vCPUs (AMD EPYC).", "r²SCAN relaxation in a fixed cell, 2 runs (cell with vacuum): 6 s (48 atoms, 12 k-points, 7 steps) and 9 s (64 atoms, 8 k-points, 12 steps) on one H100 GPU.", "r²SCAN relaxation in a fixed cell (64 atoms, 18 k-points, cell with vacuum, 6 steps): 4.7 min on 16 vCPUs (AMD EPYC).", "r²SCAN relaxation in a fixed cell, 9 runs (cell with vacuum): from 55 s (48 atoms, 15 k-points, 6 steps) to 7.4 min (96 atoms, 18 k-points, 9 steps) on 16 vCPUs (AMD EPYC), summing to 27 min.", "r²SCAN single point with band energies, 3 runs (cell with vacuum): from 6.6 min (96 atoms, 36 k-points, bands at 17 k-points) to 7.7 min (80 atoms, 64 k-points, bands at 20 k-points) on 16 vCPUs (AMD EPYC), summing to 22 min.", "r²SCAN single point with band energies, 2 runs (8 atoms, bands at 1 k-point): 9 s (150 k-points) and 21 s (180 k-points) on 4 vCPUs (AMD EPYC).", "HSE06 single point with band energies (8 atoms, 150 k-points, bands at 2 k-points): 25 s on 16 vCPUs (AMD EPYC).", "HSE06 single point, 4 runs (cell with vacuum): from 2.5 min (48 atoms, 9 k-points) to 15 min (64 atoms, 8 k-points) on 16 vCPUs (AMD EPYC), summing to 26 min.", "Together these used 43 vCPU-hours and 30 s of an H100.", "These runs were for 5 cuts of its faces together."]}}